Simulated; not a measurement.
{"formula": "TmRh2Si2", "space_group": "I4/mmm", "property": "electric field gradients and quadrupole couplings", "method": {"name": "r²SCAN", "program": "our DFT code", "known_error": "In our tests on 74 crystals, 83 quadrupole couplings of various elements lay typically 10% from the measured ones, and within 25% four times in five, though small ones can be far off."}, "notes": ["The gradients are for atoms at rest. Vzz is the tensor's principal value of largest size.", "In our tests on five metals of lanthanides with 4f in the core, each relaxed in both codes, our DFT code's and VASP's gradients at atoms other than the lanthanide and Pt differed by up to a quarter, and small ones and their asymmetries by more.", "The remaining notes are on the crystal's structure and ground state.", "Tm is calculated as trivalent, with its 4f electrons held in the core, so their moment and levels are left out. Its PAW file is pslibrary's, regenerated with an added f projector that was set by agreement with VASP."], "caution": "Some of these results are doubtful; see the notes after them.", "structure": {"cell": {"a": 4.016, "c": 9.872}, "sites": [["Tm", "2a", 0, 0, 0], ["Rh", "4d", 0, 0.5, 0.25], ["Si", "4e", 0, 0, 0.3788]], "relaxed_in": "r²SCAN", "starting_structure": "a calculated one from the Materials Project"}, "values": {"sites": {"Tm": {"Vzz_1e21_V_per_m2": null}, "Rh": {"Vzz_1e21_V_per_m2": -1.18, "asymmetry": 0.0, "Vzz_axis": "along c"}, "Si": {"Vzz_1e21_V_per_m2": 0.38, "asymmetry": 0.0}}}, "ground_state": {"method": "r²SCAN", "program": "our DFT code", "energy_above_hull_meV_per_atom": 0, "magnetic_order_without_4f_moments": "none"}, "notes_on_the_results": {"notes": ["In 10²¹ V/m², Vzz comes out as −7.53 (asymmetry 0.00) at Tm. That isn't given as a value, since the 4f electrons are frozen as a round shell, which leaves out their own gradient.", "By Löwdin's projections, Rh's d orbitals hold 8.38 electrons, and dxy + dx²−y² − (dxz + dyz)/2 − dz² is −0.11, with z along the axis of Vzz. These counts move charge from anions to cations, so they compare only between sites with like neighbours, and to about 0.03 electron. A positive imbalance makes Vzz more positive, but uneven p orbitals, which aren't counted, often outweigh it.", "At Si, a coarser mesh of k-points may change the gradient by up to a quarter, or by 0.04 × 10²¹ V/m² where it is small."]}, "run_times": {"this_property": ["Our DFT code, r²SCAN single point with electric field gradients, 2 runs (5 atoms): 9 s (2,304 k-points) and 20 s (4,800 k-points) on 4 vCPUs (AMD EPYC).", "Our DFT code, r²SCAN single point (5 atoms, 1,125 k-points): 7 s on 4 vCPUs (AMD EPYC).", "Together these used 2.4 vCPU-minutes."]}}